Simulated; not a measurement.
{"series": "The ions of M(CO)5(OH2), in the gas", "what_changes": "the central atom, M", "about": "These values are gathered from the members' own records, and the series may have further members that aren't given here. A pair of members is compared in the methods that have both. The methods disagree on it if two put it in opposite orders, each by more than any stated margin, and it's otherwise too close to tell if one is within that margin. Signs are counted likewise. A percentage is null where the mean size is within the margin. Agreement between methods doesn't show that they're right.", "quantities": [{"quantity": "the vertical ionisation energy, in eV", "methods_and_checks": ["Single points in PySCF, in a triple-zeta basis with diffuse functions (quadruple zeta for CCSD(T)), on ωB97X-D3(BJ) structures, with a shared spin–orbit shift and, unless the value is vertical, zero-point energy. A member may never have been made. The check that follows covers only the members that are marked as within it. On 24 measured vertical ionisation energies of transition metals' compounds (d⁰ and d¹⁰ halides and oxides, metallocenes and two carbonyls), ωB97M-V is off by a mean of 0.22 eV (2.3%), which passes the limit of 5% that was set beforehand, as do its trends."], "members": [{"member": "Cr(CO)5(OH2)", "note": "The double hybrid lies 0.61 eV outside the other functionals' range for this value. Either side may be wrong, as where one determinant describes a species badly.", "ωB97M-V": 7.37, "PBE0-D3(BJ)": 7.66, "r²SCAN-D4": 7.9, "B2GP-PLYP-D3(BJ)": 8.51}, {"member": "Mo(CO)5(OH2)", "note": "ωB97M-V lies 0.32 eV outside the other functionals' range for this value, so the main value is unsure. In smaller compounds of transition metals where it did so, CCSD(T) usually lay towards the others.", "ωB97M-V": 7.6, "PBE0-D3(BJ)": 7.92, "r²SCAN-D4": 8.03, "B2GP-PLYP-D3(BJ)": 8.01}, {"member": "W(CO)5(OH2)", "note": "ωB97M-V lies 0.34 eV outside the other functionals' range for this value, so the main value is unsure. In smaller compounds of transition metals where it did so, CCSD(T) usually lay towards the others.", "ωB97M-V": 7.49, "PBE0-D3(BJ)": 7.83, "r²SCAN-D4": 7.93, "B2GP-PLYP-D3(BJ)": 7.89}], "agreement": {"margin": 0.05, "all methods": {"on_each_member's_sign": {"agree": 3, "disagree": 0}, "on_each_pair's_order": {"agree": 1, "disagree": 2}}, "PBE0-D3(BJ) against ωB97M-V": {"on_each_member's_sign": {"agree": 3, "disagree": 0}, "on_each_pair's_order": {"agree": 3, "disagree": 0}, "mean_difference": 0.317, "mean_absolute_difference_as_percent_of_the_mean_size": 4.2, "mean_absolute_difference_in_changes_between_members_as_percent_of_their_mean_size": 21.7}, "r²SCAN-D4 against ωB97M-V": {"on_each_member's_sign": {"agree": 3, "disagree": 0}, "on_each_pair's_order": {"agree": 2, "disagree": 0, "too_close_to_tell": 1}, "mean_difference": 0.467, "mean_absolute_difference_as_percent_of_the_mean_size": 6.2, "mean_absolute_difference_in_changes_between_members_as_percent_of_their_mean_size": 43.5}, "B2GP-PLYP-D3(BJ) against ωB97M-V": {"on_each_member's_sign": {"agree": 3, "disagree": 0}, "on_each_pair's_order": {"agree": 1, "disagree": 2}, "mean_difference": 0.65, "mean_absolute_difference_as_percent_of_the_mean_size": 8.7, "mean_absolute_difference_in_changes_between_members_as_percent_of_their_mean_size": 321.7}}}, {"quantity": "the adiabatic ionisation energy, in eV", "methods_and_checks": ["Single points in PySCF, in a triple-zeta basis with diffuse functions (quadruple zeta for CCSD(T)), on ωB97X-D3(BJ) structures, with a shared spin–orbit shift and, unless the value is vertical, zero-point energy. A member may never have been made. Each ion has the lowest form that any start reached. Other isomers weren't searched for, and may lie lower. The check that follows covers only the members that are marked as within it. On 23 measured adiabatic ionisation energies of transition metals' compounds (small oxides, carbonyls, Cp compounds and three monofluorides), ωB97M-V is off by a mean of 0.22 eV (2.9%), which passes the limit of 5% that was set beforehand, as do its trends."], "members": [{"member": "Cr(CO)5(OH2)", "note": "ωB97M-V lies 0.49 eV outside the other functionals' range for this value, so the main value is unsure. In smaller compounds of transition metals where it did so, CCSD(T) usually lay towards the others. The double hybrid lies 0.63 eV outside the other functionals' range for this value. Either side may be wrong, as where one determinant describes a species badly.", "ωB97M-V": 6.8, "PBE0-D3(BJ)": 7.29, "r²SCAN-D4": 7.65, "B2GP-PLYP-D3(BJ)": 8.28}, {"member": "Mo(CO)5(OH2)", "note": "ωB97M-V lies 0.44 eV outside the other functionals' range for this value, so the main value is unsure. In smaller compounds of transition metals where it did so, CCSD(T) usually lay towards the others.", "ωB97M-V": 7.15, "PBE0-D3(BJ)": 7.59, "r²SCAN-D4": 7.77, "B2GP-PLYP-D3(BJ)": 7.7}, {"member": "W(CO)5(OH2)", "note": "ωB97M-V lies 0.43 eV outside the other functionals' range for this value, so the main value is unsure. In smaller compounds of transition metals where it did so, CCSD(T) usually lay towards the others.", "ωB97M-V": 7.18, "PBE0-D3(BJ)": 7.62, "r²SCAN-D4": 7.78, "B2GP-PLYP-D3(BJ)": 7.67}], "agreement": {"margin": 0.05, "all methods": {"on_each_member's_sign": {"agree": 3, "disagree": 0}, "on_each_pair's_order": {"agree": 0, "disagree": 2, "too_close_to_tell": 1}}, "PBE0-D3(BJ) against ωB97M-V": {"on_each_member's_sign": {"agree": 3, "disagree": 0}, "on_each_pair's_order": {"agree": 2, "disagree": 0, "too_close_to_tell": 1}, "mean_difference": 0.457, "mean_absolute_difference_as_percent_of_the_mean_size": 6.5, "mean_absolute_difference_in_changes_between_members_as_percent_of_their_mean_size": 13.2}, "r²SCAN-D4 against ωB97M-V": {"on_each_member's_sign": {"agree": 3, "disagree": 0}, "on_each_pair's_order": {"agree": 2, "disagree": 0, "too_close_to_tell": 1}, "mean_difference": 0.69, "mean_absolute_difference_as_percent_of_the_mean_size": 9.8, "mean_absolute_difference_in_changes_between_members_as_percent_of_their_mean_size": 65.8}, "B2GP-PLYP-D3(BJ) against ωB97M-V": {"on_each_member's_sign": {"agree": 3, "disagree": 0}, "on_each_pair's_order": {"agree": 0, "disagree": 2, "too_close_to_tell": 1}, "mean_difference": 0.84, "mean_absolute_difference_as_percent_of_the_mean_size": 11.9, "mean_absolute_difference_in_changes_between_members_as_percent_of_their_mean_size": 260.5}}}, {"quantity": "the adiabatic electron affinity, in eV", "methods_and_checks": ["Single points in PySCF, in a triple-zeta basis with diffuse functions (quadruple zeta for CCSD(T)), on ωB97X-D3(BJ) structures, with a shared spin–orbit shift and, unless the value is vertical, zero-point energy. A member may never have been made. Each ion has the lowest form that any start reached. Other isomers weren't searched for, and may lie lower. The check that follows covers only the members that are marked as within it. On 36 measured adiabatic electron affinities of transition metals' compounds (mostly oxides and carbonyls, with only two halides), ωB97M-V is off by a mean of 0.20 eV (9.8%), which passes the limit of 12% that was set beforehand, as do its trends."], "members": [{"member": "Cr(CO)5(OH2)", "note": "Cr(CO)5(OH2)⁻ has 1 stretched or broken Cr–O bond (3.39 Å). Without the long bond, its pieces are C5CrO5 (Hirshfeld charge -0.94) and OH2 (Hirshfeld charge -0.06). So this value isn't comparable with an intact ion's. In the reference determinant of B2GP-PLYP-D3(BJ), Cr(CO)5(OH2)⁻ is a mixture of spins (⟨S²⟩ is 1.07, against 0.75 for a pure doublet), which makes B2GP-PLYP-D3(BJ) less sure.", "ωB97M-V": 1.45, "PBE0-D3(BJ)": 1.77, "r²SCAN-D4": 1.88, "B2GP-PLYP-D3(BJ)": 1.17}, {"member": "Mo(CO)5(OH2)", "note": "Mo(CO)5(OH2)⁻ has 1 stretched or broken Mo–O bond (3.49 Å). Without the long bond, its pieces are C5MoO5 (Hirshfeld charge -0.92) and OH2 (Hirshfeld charge -0.08). So this value isn't comparable with an intact ion's.", "ωB97M-V": 1.3, "PBE0-D3(BJ)": 1.54, "r²SCAN-D4": 1.6, "B2GP-PLYP-D3(BJ)": 1.4}, {"member": "W(CO)5(OH2)", "note": "W(CO)5(OH2)⁻ has 1 stretched or broken W–O bond (3.54 Å). Without the long bond, its pieces are C5O5W (Hirshfeld charge -0.93) and OH2 (Hirshfeld charge -0.07). So this value isn't comparable with an intact ion's.", "ωB97M-V": 1.45, "PBE0-D3(BJ)": 1.65, "r²SCAN-D4": 1.71, "B2GP-PLYP-D3(BJ)": 1.46}], "agreement": {"margin": 0.05, "all methods": {"on_each_member's_sign": {"agree": 3, "disagree": 0}, "on_each_pair's_order": {"agree": 1, "disagree": 2}}, "PBE0-D3(BJ) against ωB97M-V": {"on_each_member's_sign": {"agree": 3, "disagree": 0}, "on_each_pair's_order": {"agree": 2, "disagree": 0, "too_close_to_tell": 1}, "mean_difference": 0.253, "mean_absolute_difference_as_percent_of_the_mean_size": 18.1, "mean_absolute_difference_in_changes_between_members_as_percent_of_their_mean_size": 80.0}, "r²SCAN-D4 against ωB97M-V": {"on_each_member's_sign": {"agree": 3, "disagree": 0}, "on_each_pair's_order": {"agree": 2, "disagree": 0, "too_close_to_tell": 1}, "mean_difference": 0.33, "mean_absolute_difference_as_percent_of_the_mean_size": 23.6, "mean_absolute_difference_in_changes_between_members_as_percent_of_their_mean_size": 113.3}, "B2GP-PLYP-D3(BJ) against ωB97M-V": {"on_each_member's_sign": {"agree": 3, "disagree": 0}, "on_each_pair's_order": {"agree": 1, "disagree": 1, "too_close_to_tell": 1}, "mean_difference": -0.0567, "mean_absolute_difference_as_percent_of_the_mean_size": 9.3, "mean_absolute_difference_in_changes_between_members_as_percent_of_their_mean_size": 253.3}}}, {"quantity": "the peak of the total cross section for ionisation by electrons, in Å²", "methods_and_checks": ["The binary-encounter-Bethe (BEB) model, on PySCF's Hartree–Fock orbitals with its threshold moved to DFT's ionisation energy, or on G₀W₀'s levels from ωB97X-D3(BJ). Both have core potentials beyond Ne. On 1 measured peak cross section of a transition metal's compound, BEB on Hartree–Fock's levels is off by 0.30 Å² (2.0%), but that is too few to judge."], "members": [{"member": "Cr(CO)5(OH2)", "BEB on Hartree–Fock's levels": 19.1, "BEB on G₀W₀'s levels": 22.5}, {"member": "Mo(CO)5(OH2)", "BEB on Hartree–Fock's levels": 20.9, "BEB on G₀W₀'s levels": 24.4}, {"member": "W(CO)5(OH2)", "BEB on Hartree–Fock's levels": 21.1, "BEB on G₀W₀'s levels": 24.6}], "agreement": {"BEB on G₀W₀'s levels against BEB on Hartree–Fock's levels": {"on_each_member's_sign": {"agree": 3, "disagree": 0}, "on_each_pair's_order": {"agree": 3, "disagree": 0}, "mean_difference": 3.47, "mean_absolute_difference_as_percent_of_the_mean_size": 17.0, "mean_absolute_difference_in_changes_between_members_as_percent_of_their_mean_size": 5.0}}}, {"quantity": "the mean static electronic polarisability, in Å³", "methods_and_checks": ["ωB97M-V without its VV10 term, in PySCF, with all electrons in x2c-TZVPPall and diffuse functions. The polarisability is the electronic part alone, from the dipole in small static fields. The check that follows covers only the members that are marked as within it. On 16 measured polarisabilities (of hydrides, halides, three metallocenes and OsO4), ωB97M-V is off by a mean of 0.31 Å³ (3.6%), which passes the limit of 6% that was set beforehand, as do its trends."], "members": [{"member": "Cr(CO)5(OH2)", "ωB97M-V": 17.7}, {"member": "Mo(CO)5(OH2)", "ωB97M-V": 19.9}, {"member": "W(CO)5(OH2)", "ωB97M-V": 20.6}]}]}